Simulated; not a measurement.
{"formula": "Ba2CuTeO6", "space_group": "C2/m", "property": "the optical frequencies, with the atoms that move in each", "method": {"name": "lattice dynamics at Γ, starting from the crystal as relaxed in optB86b-vdW", "program": "VASP 6.6.1", "run_in": "optB86b-vdW", "as_run": ["VASP calculated the vibrations at Γ from displacements in optB86b-vdW, for the relaxed crystal, in its magnetic order and averaged over that order's domains."], "in_general": "The harmonic frequencies at the zone centre of the primitive cell are calculated in the ground state's own method and magnetic order, for a metal or an insulator. They leave out the longitudinal shift, anharmonicity and the rest of the zone, so they can't show that a crystal is stable. Against 15 or more crystals' measurements, r²SCAN's and HSE06's highest frequency was typically 2 or 3% off, more if soft. Our DFT code gives the force constants, or VASP the forces on displaced atoms, from which our own scripts take them. The scripts impose the crystal's symmetry and the acoustic sum rule, and find the modes."}, "notes": ["VASP calculated the vibrations at Γ from displacements in optB86b-vdW, for the relaxed crystal, in its magnetic order and averaged over that order's domains."], "structure": {"cell": {"a": 10.301, "b": 5.721, "c": 10.202, "beta": 107.58}, "sites": [["Ba", "4i", 0.1296, 0, 0.3815], ["Ba", "4i", 0.2864, 0, 0.8537], ["Cu", "4i", 0.4043, 0, 0.2147], ["Te", "2a", 0, 0, 0], ["Te", "2d", 0, 0.5, 0.5], ["O", "4i", 0.1742, 0, 0.1418], ["O", "4i", 0.361, 0, 0.5939], ["O", "8j", 0.0718, 0.2442, 0.9032], ["O", "8j", 0.1021, 0.2683, 0.6333]], "relaxed_in": "optB86b-vdW", "starting_structure": "a calculated one from the Open Quantum Materials Database"}, "values": {"lowest_optical_vibration_at_Γ_in_cm⁻¹": 53, "highest_vibration_at_Γ_without_the_longitudinal_shift_in_cm⁻¹": 641}, "notes_on_the_results": {"notes": ["Optical vibrations at Γ in cm⁻¹, each with the element that has the largest share of its kinetic energy: 53 (55% Ba), 59 (48% Ba), 62 (66% Ba), 65 (80% O), 85 (82% Ba), 88 (65% O), 89 (86% Ba), 92 (94% Ba), 100 (61% Ba), 102 (62% Ba), 114 (98% Ba), 119 (87% Ba), 122 (34% Ba), 127 (58% Ba), 128 (68% Cu), 132 (54% Cu), 140 (45% Ba), 143 (40% Te), 152 (43% O), 154 (71% O), 164 (93% O), 172 (65% O), 189 (70% Te), 200 (77% O), 224 (89% O), 226 (84% O), 236 (69% O), 246 (72% Cu), 247 (55% Cu), 250 (73% O), 277 (53% O), 300 (94% O), 302 (60% O), 317 (58% O), 319 (100% O), 325 (89% O), 335 (99% O), 337 (64% O), 363 (71% O), 367 (76% O), 371 (100% O), 372 (99% O), 381 (99% O), 409 (84% O), 448 (95% O), 538 (97% O), 545 (100% O), 554 (100% O), 557 (100% O), 558 (87% O), 567 (92% O), 577 (87% O), 593 (90% O), 601 (91% O), 632 (100% O), 638 (98% O), 641 (86% O). In a polar crystal these are the transverse frequencies.", "Each element's frequency in cm⁻¹, if one of its atoms moved in every primitive cell, all in step, with the other atoms held, as a root mean square over sites and directions: Ba 103, Cu 212, Te 285 and O 401. The root mean square of all the frequencies at Γ, with the three acoustic ones as zero, is 333 cm⁻¹."]}, "run_times": {"this_calculation": ["VASP, optB86b-vdW forces in one displaced cell for Γ phonons, 66 runs (40 atoms, 72 k-points, spin-polarised): 41 min to 2.0 h each on 16 vCPUs, summing to 72 h."]}}